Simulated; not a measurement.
{"formula": "Ca5In2P6", "space_group": "Pbam", "property": "lattice thermal conductivity", "of": {"temperature_K": 300}, "method": {"name": "the phonons' Boltzmann equation with three-phonon, four-phonon and isotope scattering, and wave-like tunnelling between branches, on forces from r²SCAN", "program": "The DFT code, phono3py 4.13 and FourPhonon 1.3, with our own scripts for the force constants", "known_error": "In our test of r²SCAN near 300 K on 44 crystals that are bonded in three dimensions, it lay typically 13% above single crystals' measured values and 50% above polycrystals', and one in ten was off by a factor of 2."}, "notes": ["The crystal is taken as perfectly ordered, and any mixing of its elements on one kind of site, as in a solid solution, would usually lower the conductivity, and greatly if their masses differ widely.", "The conductivity is a mean over directions, for the perfect lattice as it is at 0 K, whether or not that survives to this temperature.", "The force constants were fitted to the forces in 54 randomly displaced supercells, with Born charges found by perturbation theory with r²SCAN.", "The strongest bonds set the cubic forces' share, which says little of a loosely held atom.", "The carriers' medians are weighted by the heat that each mode carries, and that of the free path needn't be the product of the other two. These medians follow whichever modes still carry the heat, so more scattering can raise them.", "The carriers' speed along a direction is only its part that way, and the figures that name no direction are of the mean.", "Branches are counted from the lowest at each wavevector.", "The phonons' mesh has 195 wavevectors, and a listed mode's share of the heat is that of all its equivalent wavevectors together. The modes nearest Γ also stand for the longer waves that the mesh misses, so their shares, and those of the lowest frequencies, depend on the mesh.", "Tunnelling between branches is in the conductivity, and is left out of the shares of the heat and of the medians.", "An element's sites are numbered in the order in which the structure lists them.", "Wavevectors q are in the reciprocal axes of the conventional cell."], "values": {"conductivity_W_per_m_K": 2.9, "conductivity_by_axis_W_per_m_K": {"a": 2.3, "b": 2.1, "c": 4.2}, "isotopically_pure_conductivity_W_per_m_K": 2.9, "conductivity_in_100_nm_grains_W_per_m_K": 2.0, "conductivity_by_axis_within_one_100_nm_grain_W_per_m_K": {"a": 1.5, "b": 1.5, "c": 3.0}, "frequency_below_which_heat_is_carried_in_100_nm_grains_cm-1": {"50%": 65, "90%": 167}, "percent_of_heat_by_the_lowest_three_branches_in_100_nm_grains": 45, "lattice_thermal_diffusivity_mm2_per_s": 1.7, "isochoric_heat_capacity_MJ_per_m3_K": 1.63, "heat_carriers": {"median_free_path_nm": 33, "median_speed_km_per_s": 2.9, "median_lifetime_ps": 9.6, "percent_of_heat_capacity_that_carries_half_the_heat": 0.65}, "heat_carriers_along_the_best_direction": {"median_speed_km_per_s": 2.0, "median_lifetime_ps": 6.6, "percent_of_heat_capacity_that_carries_half_the_heat": 0.96}, "heat_carriers_along_the_worst_direction": {"median_speed_km_per_s": 2.3, "median_lifetime_ps": 14, "percent_of_heat_capacity_that_carries_half_the_heat": 0.21}, "frequency_below_which_heat_is_carried_cm-1": {"50%": 48, "90%": 148}, "percent_of_heat_by_frequency_cm-1": {"0 to 40": 38, "40 to 60": 22, "60 to 80": 11, "80 to 100": 6, "100 to 120": 5, "120 to 140": 5, "140 to 160": 4, "160 to 180": 3, "180 to 200": 2, "over 200": 3}, "percent_of_heat_by_branch": {"1": 16, "2": 24, "3": 19, "4": 3, "5": 6, "6": 2, "7 to 78": 30}, "modes_that_carry_the_most_heat": [{"branch": 3, "at": "q = (0, 0, 1/13)", "equivalent_wavevectors": 2, "frequency_cm-1": 37, "speed_km_per_s": 5.7, "lifetime_ps": 50, "percent_of_heat": 6.8}, {"branch": 3, "at": "q = (1/5, 0, 0)", "equivalent_wavevectors": 2, "frequency_cm-1": 35, "speed_km_per_s": 5.6, "lifetime_ps": 41, "percent_of_heat": 5.1}, {"branch": 2, "at": "q = (1/5, 0, 1/13)", "equivalent_wavevectors": 4, "frequency_cm-1": 31, "speed_km_per_s": 3.4, "lifetime_ps": 53, "percent_of_heat": 4.5}, {"branch": 2, "at": "q = (0, 1/3, 1/13)", "equivalent_wavevectors": 4, "frequency_cm-1": 35, "speed_km_per_s": 3.0, "lifetime_ps": 38, "percent_of_heat": 3.4}, {"branch": 1, "at": "q = (1/5, 1/3, 1/13)", "equivalent_wavevectors": 8, "frequency_cm-1": 38, "speed_km_per_s": 3.0, "lifetime_ps": 20, "percent_of_heat": 2.9}, {"branch": 2, "at": "q = (1/5, 1/3, 0)", "equivalent_wavevectors": 4, "frequency_cm-1": 37, "speed_km_per_s": 3.4, "lifetime_ps": 23, "percent_of_heat": 2.5}, {"branch": 3, "at": "q = (1/5, 0, 1/13)", "equivalent_wavevectors": 4, "frequency_cm-1": 46, "speed_km_per_s": 5.2, "lifetime_ps": 12, "percent_of_heat": 2.5}, {"branch": 2, "at": "q = (1/5, 1/3, 1/13)", "equivalent_wavevectors": 8, "frequency_cm-1": 41, "speed_km_per_s": 3.1, "lifetime_ps": 14, "percent_of_heat": 2.2}], "heat_capacity_weighted_anharmonic_linewidth_percent_of_frequency": 1.7, "cubic_forces_at_classical_thermal_displacements_percent_of_harmonic": 19, "four_phonon_percent_of_heat_carrying_phonons_scattering": 6, "tunnelling_percent_of_conductivity": 9}, "structure": {"cell": {"a": 11.22, "b": 13.04, "c": 4.158}, "sites": [["Ca", "2a", 0, 0, 0], ["Ca", "4g", 0.0883, 0.2528, 0], ["Ca", "4g", 0.1809, 0.5101, 0], ["In", "4h", 0.1667, 0.7154, 0.5], ["P", "4g", 0.1602, 0.826, 0], ["P", "4h", 0.0248, 0.4159, 0.5], ["P", "4h", 0.1518, 0.0991, 0.5]], "relaxed_in": "r²SCAN", "starting_structure": "a calculated one from the Alexandria database"}, "ground_state": {"method": "r²SCAN", "program": "dft", "energy_above_hull_meV_per_atom": 6, "magnetic_order": "none"}, "notes_on_the_results": {"notes": ["The conductivity would be 6% higher without four-phonon scattering, and 1% lower in the relaxation-time approximation.", "Our own correction for the longest sound waves, which phono3py's mesh samples poorly, gives 15% of the conductivity.", "The grains' walls are taken to scatter every phonon. The conductivity in grains includes 0.24 W/(m K) of tunnelling, which was calculated again with the walls' scattering added to the modes' widths. The values by axis within one grain include tunnelling.", "Tunnelling isn't calculated again for the mean values without four-phonon scattering and with one isotope of each element, but is held at 0.24 W/(m K).", "By the fitted force constants, the lowest optical mode at Γ is 61 cm⁻¹, moving the atoms mostly along c, with 66% of its kinetic energy on In, 19% on P (15% on P1) and 15% on Ca (13% on Ca2); and the lowest mode of the waves that double the cell, at q = (1/2, 0, 0), is 38 cm⁻¹, moving the atoms mostly along c, with 35% of its kinetic energy on In, 32% on Ca (16% on Ca3 and 11% on Ca2) and 32% on P (14% on P2). Under 40 cm⁻¹ the fit can be off by tens of cm⁻¹, and can hide a weak instability. A mode can be low because its atoms are heavy, so these shares needn't show which atom is held most loosely.", "A separate calculation of its harmonic spectrum, by frozen waves, found no imaginary mode at its own wavevectors.", "The remaining notes are on the crystal's structure and ground state.", "At its size, the gap in r²SCAN is typically 20 to 40% too narrow, by our tests, and can be under half the real one."]}, "run_times": {"this_property": ["Drawing of randomly displaced supercells: 2 s on 4 vCPUs (AMD EPYC).", "r²SCAN single point, 58 runs: from 12 s (78 atoms, 4 k-points) to 60 s (130 atoms, 2×2×2 k-mesh) on 16 vCPUs (AMD EPYC), summing to 28 min.", "r²SCAN DFPT permittivity and Born charges with their ground state (26 atoms, 72 k-points, further k-points of its own for the field's response): 2.3 min on 16 vCPUs (AMD EPYC).", "phono3py and FourPhonon, phonon Boltzmann transport with three-phonon scattering and randomly sampled four-phonon processes, after a fit of force constants to given forces (26 atoms, 195 three-phonon q-points): 5.0 min on 16 vCPUs (Intel Xeon).", "Together these used 9.5 vCPU-hours."]}}